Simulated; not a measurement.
{"formula": "LuOs2", "space_group": "P6_3/mmc", "property": "optical response and colour of a metal", "method": {"name": "r²SCAN", "program": "dft", "known_error": "In our tests on 21 metals, its reflectance near 633 nm missed the measured one by 4 percentage points in the median, but by 19 to 28 in copper, TiN and AuAl₂, and in an earlier test by 38 in VN."}, "notes": ["The spectrum is that of independent particles, without local fields or spin–orbit coupling. The free electrons' damping isn't calculated, but taken as 0.1 eV. The transitions between bands are smeared by 0.1 eV, and their lifetimes, which would smooth peaks and dips, are left out.", "A reflectance is a flat surface's at normal incidence, and the colour is that of its mirror reflection in daylight. They and ε are means over polarisations. The film is free-standing and has that mean ε, and the sunlight is AM1.5G. The sphere is far smaller than the wavelength, and a value for a range is a mean over photon energy. The dip is the lowest clear local minimum from 390 to 750 nm, and its place is only rough.", "The lowest plasmon is taken as the first energy at which ε₁ rises through zero with an ε₂ under 2, or under 5 if that zero is sharp. The strongest peak of energy loss can lie far higher. Over 8 eV ε₁ often grazes zero, so the plasmon can be many eV wide, and another zero could have counted. Its energy hasn't been tested against measurement."], "values": {"unscreened_plasma_energy_of_free_electrons_eV": 4.03, "least_unscreened_plasma_energy_over_polarisations_eV": 3.31, "polarisation_of_plasmon_and_onset": "along c", "lowest_plasmon_eV": 16.27, "interband_onset_eV": null, "reflectance_percent": {"450 nm": 56, "550 nm": 61, "633 nm": 63, "650 nm": 63}, "permittivity_at_633_nm": {"ε1": -2.0, "ε2": 35}, "dip_in_reflectance": {"wavelength_nm": 470, "reflectance_percent": 55}, "interband_ε2": {"0.5 eV": 89, "0.75 eV": 61, "1 eV": 42, "1.25 eV": 33, "1.5 eV": 35, "2 eV": 34, "3 eV": 20, "5 eV": 11}, "plasmonic_quality_−ε1/ε2_at_633_nm": 0.06, "colour_CIELAB": {"L*": 83, "a*": 1, "b*": 4, "C*": 4}, "sunlight_absorbed_by_an_opaque_piece_percent": 37, "daylight_through_a_10_nm_film_percent": 15, "width_of_hyperbolic_range_eV": 0.0, "absorption_of_a_small_sphere_in_water_um2_per_um3": {"400 to 700 nm": 11, "700 to 1350 nm": 3.8}, "mean_interband_ε2_from_800_to_2500_nm": 49}, "structure": {"cell": {"a": 5.25, "c": 8.688}, "sites": [["Lu", "4f", "1/3", "2/3", 0.0659], ["Os", "2a", 0, 0, 0], ["Os", "6h", 0.8271, 0.6542, 0.25]], "relaxed_in": "r²SCAN", "starting_structure": "a calculated one from the Materials Project"}, "ground_state": {"method": "r²SCAN", "program": "dft", "energy_above_hull_meV_per_atom": 0, "magnetic_order": "none"}, "notes_on_the_results": {"notes": ["The free electrons' plasma energy is 4.03 eV (3.3 across c and 5.2 along c). The plasmon is given for light polarised along c, where the crystal conducts best. That polarisation's ε₁ first rises through zero at 1.35 eV, but with an ε₂ of 31 that is too damped to count as a plasmon. The lowest zero that is sharp, or has little loss, is the plasmon at 16.27 eV.", "For light polarised along c, the ε₂ of the transitions between bands is already over 1 at 0.3 eV, the lowest energy that is looked at, so no onset is given. A clear window, in which it stays under 1 just above the plasmon, is looked for only where the plasmon lies under 5 eV.", "At 633 nm, depending on the polarisation, it reflects 65% across c and 60% along c, a contrast of 5 points.", "The absorption of a small sphere of it in water has no strong, clear peak between 0.5 and 5 eV, but rises to 51 μm² per μm³ by 5 eV. The sphere's plasmon needs ε₁ near −3.5 and a small ε₂.", "From 3.66 eV to 4.47 eV, ε₁ is negative for one polarisation and positive for another, and that is the widest of several such stretches. But to count as hyperbolic it has to be larger in size than ε₂ in both, and no such range is 0.05 eV wide. Within that stretch it comes nearest at 3.96 eV, where ε is −4.0 + 14i across c and 2.6 + 11i along c."]}, "run_times": {"this_property": ["r²SCAN single point with independent-particle optics (12 atoms, 405 k-points, 238 bands, k·p interpolation between the k-points): 2.8 min on 4 vCPUs (AMD EPYC)."]}}